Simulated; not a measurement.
{"formula": "BaAgPdF6", "space_group": "P1", "property": "dielectric response", "method": {"name": "r²SCAN finite displacements for the vibrations and the Born charges, by forces and Berry phases, and HSE06 perturbation theory for the electronic permittivity, at 0 K, in its magnetic order", "program": "dft", "known_error": "In our tests of this method on magnetic insulators in which HSE06 gave a value, most of them with a U, the electronic permittivity was typically 5% from the measured one (12 crystals, whose mean errors reached 10%), and the static one typically 7% (15, many measured at room temperature, whose mean errors reached 21%), but no tested crystal had a moment on a 4d or 5d metal."}, "notes": ["Perturbation theory here doesn't take r²SCAN with spin, so the electronic permittivity is HSE06's, on the same structure.", "The indices and the reflectance, at normal incidence, hold well below the gap and above the vibrations, and the polarisability is by Clausius and Mossotti's relation. A single permittivity is a mean over directions, and the single index and the reflectance follow from the mean electronic permittivity. The principal indices are listed lowest first, and the birefringence is their spread.", "Tensors have x along a and y in the plane of a and b, and a Born tensor is that of the atom at its site's listed position, with a row for each direction of the field. An element's sites are numbered in the structure's order.", "The listed frequencies are harmonic, at Γ and transverse, with each degenerate set given once. Stability away from Γ wasn't calculated.", "The static permittivity is for a cell that keeps its shape, so it leaves out any part from a piezoelectric strain.", "The remaining notes are on the crystal's structure and ground state.", "r²SCAN can choose the wrong magnetic order, or give one to a crystal that really has none."], "caution": "Some of these results are doubtful; see the notes after them.", "structure": {"cell": {"a": 4.39, "b": 5.641, "c": 5.853, "alpha": 62.23, "beta": 89.82, "gamma": 90.1}, "sites": [["Ag", "1a", 0, 0, 0], ["Ba", "1a", 0.4363, 0.3428, 0.3136], ["Pd", "1a", 0.7182, 0.6737, 0.6563], ["F", "1a", 0.4748, 0.8888, 0.2895], ["F", "1a", 0.4758, 0.7973, 0.8618], ["F", "1a", 0.4789, 0.3432, 0.7719], ["F", "1a", 0.9472, 0.0093, 0.5568], ["F", "1a", 0.9498, 0.5609, 0.4343], ["F", "1a", 0.9467, 0.4179, 0.0245]], "relaxed_in": "r²SCAN", "starting_structure": "a calculated one from the Alexandria database"}, "values": {"static_permittivity": 11.3, "electronic_permittivity": 3.04, "ionic_permittivity": 8.26, "refractive_index": 1.74, "principal_refractive_indices": [1.696, 1.752, 1.779], "birefringence": 0.083, "reflectance_below_the_gap": 0.073, "electronic_polarisability_Å3_per_formula_unit": 12.4, "static_permittivity_tensor": [[15.4, 0.44, -0.6], [0.44, 8.4, -0.25], [-0.6, -0.25, 10.1]], "electronic_permittivity_tensor": [[2.88, -0.01, 0.01], [-0.01, 3.07, 0.01], [0.01, 0.01, 3.16]], "born_charges_e": [{"site": "Ag", "mean": 1.38, "tensor": [[1.32, -0.05, 0.04], [-0.01, 1.4, 0.1], [0.06, -0.06, 1.43]]}, {"site": "Ba", "mean": 2.85, "tensor": [[2.8, -0.01, -0.05], [0, 2.92, 0.09], [0, 0.05, 2.85]]}, {"site": "Pd", "mean": 2.68, "tensor": [[2.14, 0.04, -0.1], [0.05, 2.98, 0.04], [-0.17, 0.07, 2.91]]}, {"site": "F1", "mean": -1.22, "tensor": [[-1.04, 0.11, -0.25], [0.07, -1.2, 0.1], [-0.32, 0.13, -1.43]]}, {"site": "F2", "mean": -1.0, "tensor": [[-0.79, 0.2, 0.25], [0.34, -1.05, -0.37], [0.26, -0.23, -1.16]]}, {"site": "F3", "mean": -1.01, "tensor": [[-0.76, -0.34, -0.02], [-0.45, -1.42, 0.08], [0.06, 0.12, -0.86]]}, {"site": "F4", "mean": -1.14, "tensor": [[-1.13, -0.65, 0.08], [-0.5, -1.42, 0.27], [0.13, 0.31, -0.88]]}, {"site": "F5", "mean": -1.18, "tensor": [[-1.19, 0.45, 0.5], [0.39, -1.18, -0.42], [0.41, -0.53, -1.17]]}, {"site": "F6", "mean": -1.36, "tensor": [[-1.35, 0.25, -0.45], [0.12, -1.03, 0.11], [-0.43, 0.14, -1.7]]}], "infrared_active_frequencies_cm-1": [35, 72, 84, 101, 106, 119, 123, 128, 134, 189, 203, 221, 231, 237, 251, 253, 270, 271, 315, 335, 348, 503, 511, 522], "permittivity_that_each_adds": [2.86, 0.59, 0.37, 0.05, 0.5, 0.33, 0.73, 0.59, 0.55, 0.21, 0.09, 0.09, 0.1, 0.02, 0.14, 0.02, 0.11, 0.08, 0.18, 0.25, 0.0, 0.01, 0.21, 0.18], "other_optical_frequencies_cm-1": [], "highest_polar_longitudinal_frequency_cm-1": 573}, "ground_state": {"method": "r²SCAN", "program": "dft", "energy_above_hull_meV_per_atom": 20, "magnetic_order": "antiferromagnetic"}, "notes_on_the_results": {"notes": ["Of the 8.26 that the ions add to the mean permittivity, 2.86 comes from the vibration at 35 cm⁻¹ (kinetic energy 76% Ag and 10% F) and 0.73 from that at 123 cm⁻¹ (43% Ba, 39% F and 18% Pd). The polar vibrations' mean frequency, weighted by what each adds and taken over inverse squares, is 55 cm⁻¹.", "The lowest optical vibration's kinetic energy is 76% Ag and 10% F, and the highest one's 73% F and 27% Pd.", "Where the gap without exact exchange is narrow or closed, as it is here, HSE06's electronic permittivity can be far off.", "For comparison, the crystal was relaxed again and calculated wholly in PBEsol, with a U of 3.5 eV on Pd. Its volume there is 1.2% smaller. Its gap on the k-mesh is then 1.18 eV. That gives a mean electronic permittivity of 4.08 and a static one of 14.8, with the lowest vibration at 26 cm⁻¹. That relaxation, and any run in PBEsol with phonons or Berry phases, count in this record's times, but not in its values.", "The remaining notes are on the crystal's structure and ground state.", "Without a U, the gap in r²SCAN of a compound with moments on an open d shell can be several times too narrow."]}, "run_times": {"this_property": ["r²SCAN finite-difference Γ-point phonons with their ground state, 2 runs (18 atoms, spin-polarised): 18 min (80 k-points) and 47 min (360 k-points) on 16 vCPUs.", "r²SCAN single point with Berry-phase polarisation, 55 runs (18 atoms, 252 k-points, spin-polarised): 18 s to 2.2 min each on 16 vCPUs, summing to 63 min.", "HSE06 single point (18 atoms, 32 k-points, spin-polarised): 82 s on 16 vCPUs (Intel Xeon).", "HSE06 DFPT permittivity and Born charges with their ground state (18 atoms, 32 k-points, further k-points of its own for the field's response, spin-polarised): 6.2 min on 32 vCPUs (AMD EPYC).", "PBEsol+U single point, 4 runs (18 atoms, spin-polarised): from 21 s (24 k-points, light settings) to 36 s (40 k-points) on 4 vCPUs (Intel Xeon), summing to 2.0 min.", "PBEsol+U single point (18 atoms, 160 k-points, spin-polarised): 52 s on 16 vCPUs (Intel Xeon).", "PBEsol+U search for the lowest filling of the orbitals, 2 runs (18 atoms, 12 k-points, spin-polarised, light settings): 11 to 18 s each on 4 vCPUs (Intel Xeon).", "PBEsol+U relaxation (18 atoms, 40 k-points, spin-polarised, 9 steps): 23 s on 16 vCPUs (Intel Xeon).", "PBEsol+U single point with band energies, 3 runs (18 atoms, 160 k-points, spin-polarised): from 24 s (bands at 44 k-points) to 67 s (bands at 127 k-points) on 16 vCPUs, summing to 2.0 min.", "PBEsol+U DFPT Γ-point phonons, permittivity and Born charges with their ground state (18 atoms, 80 k-points, further k-points of its own for the field's response, spin-polarised): 9.1 min on 16 vCPUs (Intel Xeon).", "Together these used 41 vCPU-hours."]}}